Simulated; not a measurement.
{"formula": "Fe2B2O5", "space_group": "P-1", "property": "relaxed structure and ground state", "method": {"name": "r²SCAN", "program": "VASP 6.6.1", "in_general": "The crystal is relaxed with density functional theory in VASP, a plane-wave PAW code, using r²SCAN, a meta-GGA functional, with spin. DFT starts from a learned potential's guess (PET-MAD or PET-OMat) where that lies near the starting structure, and from the starting structure too where the guess goes far. A few collinear magnetic orders are tried wherever a moment survives, and the relaxation keeps the starting symmetry unless such an order lowers it. All this is at 0 K, for perfectly ordered crystals, without zero-point energy, spin–orbit coupling, a Hubbard U or long-range dispersion forces. VASP gives the energies, forces and stresses, and our own optimiser moves the atoms and the cell, with the stress corrected for the finite cutoff."}, "values": {"volume_Å3_per_atom": 10.0, "density_g_per_cm3": 3.94, "formation_energy_eV_per_atom": -1.995, "cohesive_energy_eV_per_atom": 5.96, "band_gap_eV": 0.82, "least_direct_gap_eV": 0.83, "magnetic_order": "antiferromagnetic", "net_spin_moment_μB_per_formula_unit": 0.0, "largest_atomic_spin_moment_μB": 3.38}, "structure": {"cell": {"a": 3.263, "b": 6.114, "c": 9.308, "alpha": 104.12, "beta": 90.45, "gamma": 91.73}, "sites": [["Fe", "2i", 0.2381, 0.362, 0.0997], ["Fe", "2i", 0.2664, 0.7898, 0.637], ["B", "2i", 0.3033, 0.32, 0.6451], ["B", "2i", 0.3373, 0.8752, 0.168], ["O", "2i", 0.2147, 0.087, 0.1774], ["O", "2i", 0.2331, 0.2715, 0.4979], ["O", "2i", 0.2586, 0.5266, 0.7389], ["O", "2i", 0.2596, 0.6887, 0.0565], ["O", "2i", 0.4356, 0.1404, 0.7038]], "relaxed_in": "r²SCAN", "starting_structure": "a calculated one from the Materials Project", "before_relaxation": {"space_group": "P-1", "cell": {"a": 3.212, "b": 6.18, "c": 9.302, "alpha": 104.31, "beta": 90.26, "gamma": 91.57}, "sites": [["Fe", "2i", 0.241, 0.363, 0.1009], ["Fe", "2i", 0.2489, 0.7955, 0.6412], ["B", "2i", 0.3022, 0.3229, 0.6447], ["B", "2i", 0.3427, 0.8731, 0.1682], ["O", "2i", 0.2337, 0.0867, 0.178], ["O", "2i", 0.2376, 0.2768, 0.4969], ["O", "2i", 0.2536, 0.527, 0.7396], ["O", "2i", 0.2562, 0.6892, 0.0566], ["O", "2i", 0.4327, 0.1441, 0.703]]}}, "notes_on_the_results": {"notes": ["Relaxed Fe₂B₂O₅: space group P-1, 18 atoms in the primitive cell, 10.00 Å³ per atom, 3.94 g/cm³", "Neighbours: Fe1 and Fe2 have 6 O at 1.99 to 2.38 Å. B1 and B2 have 3 O at 1.35 to 1.42 Å. O1 has 1 B at 1.35 Å and 3 Fe (1 at 1.99, 1 at 2.34 and 1 at 2.38 Å). O2 has 1 B at 1.35 Å and 2 Fe at 2.02 and 2.06 Å. O3 and O4 have 1 B at 1.36 Å and 3 Fe at 2.06 to 2.23 Å. O5 has 2 B at 1.42 Å (135° apart) and 1 Fe at 2.13 Å. The shortest Fe–Fe distance is 3.22 Å.", "Formation energy: −1.995 eV per atom, from ferromagnetic bcc Fe (space group Im-3m), α-rhombohedral B (space group R-3m) and O₂ molecules.", "Magnetism: antiferromagnetic, with no net moment. Spins are parallel out to 3.26 Å, and opposed in all of the Fe2–Fe2 pairs at 4.15 Å and in all at 4.17 Å. The spins form alternating (011) layers, 4.5 Å apart. The moments within atomic spheres, whose radii are about 0.4 of each atom's shortest bond and so grow with it, are Fe1 ±3.38, Fe2 ±3.38, O1 ±0.08, O2 ±0.06, O3 ±0.08, O4 ±0.08 μB.", "This is the lowest state found from 35 collinear starts. On the structure relaxed from parallel spins, rougher runs with fewer k-points give the states these energies in meV per Fe, by the share of pairs that are opposed: this order (none of Fe1–Fe1 at 3.22 Å, all of Fe2–Fe2 at 4.15 Å and none at 4.30 Å), −7.7; none of Fe1–Fe1 at 3.22 Å, none of Fe2–Fe2 at 4.15 Å and all at 4.30 Å, −4.7; all of Fe1–Fe1 at 3.22 Å, all of Fe2–Fe2 at 4.15 Å and none at 4.30 Å, −3.9; parallel, 0. With the full k-points, and relaxed only where that promised a gain, this state lies 6.8 meV per Fe below parallel spins. Relaxing this order promised next to no gain, so its structure is the one to which the parallel start relaxed. The list leaves out further states, from −2.7 up.", "Band gap (r²SCAN): 0.82 eV, indirect. The least direct gap is 0.83 eV. That is in the zone of the magnetic cell, which is twice as large as the crystal's primitive cell and folds its bands."]}, "run_times": {"this_calculation": ["The learned potential PET-OMat, first guess at the structure, which DFT may not use (18 atoms): 10 s on 4 vCPUs (AMD EPYC).", "VASP, r²SCAN single point, 2 runs (18 atoms, light settings): 4.8 min (48 k-points) and 11 min (30 k-points, spin-polarised) on 4 vCPUs (AMD EPYC).", "VASP, r²SCAN single point, 42 runs (spin-polarised): from 4.7 min (18 atoms, 48 k-points, light settings) to 77 min (36 atoms, 32 k-points, light settings) on 16 vCPUs, summing to 16 h.", "The learned potential PET-OMat, finite-difference Hessian to precondition DFT's relaxation (18 atoms): 12 s on 4 vCPUs (AMD EPYC).", "VASP, r²SCAN relaxation (18 atoms, 48 k-points, spin-polarised, 6 steps): 38 min on 16 vCPUs (AMD EPYC).", "VASP, r²SCAN single point with band energies (36 atoms, 60 k-points, bands at 232 k-points, spin-polarised): 2.2 h on 32 vCPUs (AMD EPYC).", "Together these used 344 vCPU-hours."]}}